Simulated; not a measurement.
{"formula": "Ti2IrPdGa2", "space_group": "P-6m2", "property": "electric field gradients and quadrupole couplings", "method": {"name": "r²SCAN", "program": "our DFT code", "known_error": "These runs use our DFT code's usual PAW data, as the ground state did."}, "notes": ["The gradients are for atoms at rest. Vzz is the tensor's principal value of largest size. A coupling is the size of eQVzz/h, for the isotope's tabulated quadrupole moment Q (Stone, IAEA, INDC(NDS)-0833, 2021). A site's number counts its element's sites in the structure's order.", "Spin–orbit coupling is left out, which can move the gradients at and beside Ir. In our tests it moved some heavy elements' by next to nothing, and Bi's in Bi₂Se₃ by over half."], "caution": "Some of these results are doubtful; see the notes after them.", "values": {"sites": {"Ti": {"Vzz_1e21_V_per_m2": -2.5, "asymmetry": 0.05, "isotope": "49Ti", "quadrupole_coupling_size_MHz": 14.9, "highest_NQR_line_MHz": 3.2}, "Ir": {"Vzz_1e21_V_per_m2": 30.8, "asymmetry": 0.0, "Vzz_axis": "along c (towards a neighbouring Ga)", "isotope": "191Ir", "quadrupole_coupling_size_MHz": 608, "highest_NQR_line_MHz": 304}, "Pd": {"Vzz_1e21_V_per_m2": 9.77, "asymmetry": 0.0, "isotope": "105Pd", "quadrupole_coupling_size_MHz": 156, "highest_NQR_line_MHz": 46.8}, "Ga1": {"Vzz_1e21_V_per_m2": 4.25, "asymmetry": 0.0, "isotope": "69Ga", "quadrupole_coupling_size_MHz": 17.6, "highest_NQR_line_MHz": 8.79}, "Ga2": {"Vzz_1e21_V_per_m2": 13.2, "asymmetry": 0.0, "isotope": "69Ga", "quadrupole_coupling_size_MHz": 54.6, "highest_NQR_line_MHz": 27.3}}}, "structure": {"cell": {"a": 4.378, "c": 5.411}, "sites": [["Ti", "2g", 0, 0, 0.2374], ["Ir", "1c", "1/3", "2/3", 0], ["Pd", "1f", "2/3", "1/3", 0.5], ["Ga", "1d", "1/3", "2/3", 0.5], ["Ga", "1e", "2/3", "1/3", 0]], "relaxed_in": "r²SCAN", "starting_structure": "a calculated one from the Open Quantum Materials Database"}, "ground_state": {"method": "r²SCAN", "program": "our DFT code", "energy_above_hull_meV_per_atom": 48, "magnetic_order": "antiferromagnetic"}, "notes_on_the_results": {"notes": ["By Löwdin's projections in our DFT code, Ir's d orbitals hold 8.05 electrons, and dxy + dx²−y² − (dxz + dyz)/2 − dz² is −0.02, with z along the axis of Vzz. These counts move charge from anions to cations, so they compare only between sites with like neighbours, and to about 0.03 electron. A positive imbalance makes Vzz more positive, but uneven p orbitals, which aren't counted, often outweigh it.", "The gradient at Pd is what is left of large parts that cancel. In our repeats of gradients over 0.3 × 10²¹ V/m² that passed our other checks, our DFT code's and VASP's sizes differed by over a quarter at 3 of 36 sites of Pd.", "The gradient at Ir is less sure than the known error says.", "At Ti, Pd, Ga1 and Ga2, a coarser mesh of k-points may change the gradient by up to a quarter, or by 0.04 × 10²¹ V/m² where it is small.", "The gradients are those of the magnetic state, whose order, uneven filling of the orbitals or slight distortion can give a site a gradient or an asymmetry that the structure's symmetry forbids. Where it makes a site's atoms differ, the largest is given. Vzz runs from +29.4 to +30.8 at Ir and from +4.07 to +4.25 at Ga1. An NQR line leaves out the hyperfine field of that order, which would split it.", "The remaining notes are on the crystal's structure and ground state.", "Only some starts reach its moments, and DFT often gives such a metal moments that the real one lacks, so this one's may not be real."]}, "run_times": {"this_property": ["Our DFT code, r²SCAN single point with electric field gradients (24 atoms, 528 k-points, spin-polarised): 4.3 min on 16 vCPUs (Intel Xeon).", "Our DFT code, r²SCAN single point with electric field gradients on a coarser k-mesh as a check (24 atoms, 288 k-points, spin-polarised): 3.5 min on 16 vCPUs (Intel Xeon).", "Our DFT code, r²SCAN single point (24 atoms, 360 k-points, spin-polarised): 2.9 min on 16 vCPUs (AMD EPYC).", "Together these used 2.9 vCPU-hours."]}}